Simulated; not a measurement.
{"formula": "CaAu2O4", "space_group": "I4_1/a", "property": "band gap under pressure", "method": {"name": "r²SCAN, from cells of slightly less and more volume with the shape and atoms relaxed, at 0 K", "program": "dft", "known_error": "In our tests of r²SCAN on nine mostly stiff crystals without moments, the gap's dE/d ln V was on average 1.0 eV from the measured one and its dE/dP 7 meV per GPa, though a soft crystal's error per GPa can be many times that."}, "notes": ["The slopes leave out spin–orbit coupling, which can change them.", "The remaining notes are on the crystal's structure and ground state.", "The measured crystal that matches it was made under high pressure, and may be only metastable at normal pressure.", "In our tests on compounds of Rh, Ir, Pd, Pt or Au with oxygen or a halogen, the gap in r²SCAN was typically 30 to 50% narrower than HSE06's, which may itself be too wide.", "With spin–orbit coupling a gap in r²SCAN is usually too narrow, so it needn't be nearer the real one than the gap without."], "values": {"gap_slope_with_pressure_meV_per_GPa": 16.1, "gap_slope_with_log_volume_eV": -1.82, "least_direct_gap_slope_with_log_volume_eV": -1.71, "hydrostatic_bulk_modulus_GPa": 113}, "structure": {"origin_choice": 2, "cell": {"a": 6.012, "c": 10.069}, "sites": [["Ca", "4a", 0, 0.25, 0.125], ["Au", "8d", 0, 0, 0.5], ["O", "16f", 0.1564, 0.0445, 0.3256]], "relaxed_in": "r²SCAN", "starting_structure": "a measured one from the Crystallography Open Database"}, "ground_state": {"method": "r²SCAN", "program": "dft", "energy_above_hull_meV_per_atom": 0, "band_gap_eV": 2.04, "band_gap_with_spin_orbit_eV": 1.89, "magnetic_order": "none"}, "notes_on_the_results": {"notes": ["With 2% less and more volume (steps of 0.02 in ln V), and the shape and atoms relaxed, the pressure changes by +2.37 and −2.14 GPa, which is a bulk modulus of 113 GPa. Each 1% of volume changes a by 0.39% and c by 0.21%.", "The r²SCAN gap changes by +37 meV when squeezed and by −36 meV when stretched, so dE/d ln V is −1.82 eV and dE/dP is 16.1 meV per GPa.", "The least direct gap changes by +33 meV when squeezed and by −36 meV when stretched, so its dE/d ln V is −1.71 eV and its dE/dP is 15.2 meV per GPa."]}, "run_times": {"this_property": ["r²SCAN relaxation in a fixed cell, 5 runs (14 atoms, 6×6×6 k-mesh): from 7 s (2 steps) to 36 s (4 steps) on 16 vCPUs, summing to 79 s.", "r²SCAN single point with band energies, 3 runs (14 atoms, 4×4×4 k-mesh, bands at 44 k-points): 10 to 12 s each on 4 vCPUs, summing to 34 s.", "Together these used 23 vCPU-minutes."]}}